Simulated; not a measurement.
{"formula": "Eu2Au3In4", "space_group": "P-62m", "property": "a calculation that gave no result", "of": {"calculation": "the spins' linear response", "settings": {"transition": "Néel", "functional": "r2SCAN+U"}}, "method": {"name": "the spins' linear response, for the crystal as relaxed in r²SCAN", "program": "dft"}, "notes": ["The remaining notes are on the crystal's structure and ground state.", "r²SCAN puts Eu's filled 4f levels too high, which narrows the gap of a compound of divalent Eu or closes it, and its volume can be 5% too small.", "r²SCAN can choose the wrong magnetic order in a metal."], "caution": "The crystal's structure or ground state is in some doubt; see the notes after the results.", "structure": {"cell": {"a": 14.924, "c": 4.564}, "sites": [["Eu", "2c", "1/3", "2/3", 0], ["Eu", "3f", 0.4528, 0, 0], ["Eu", "3g", 0.8221, 0, 0.5], ["Au", "3f", 0.1796, 0, 0], ["Au", "3f", 0.6583, 0, 0], ["Au", "6k", 0.1709, 0.493, 0.5], ["In", "1a", 0, 0, 0], ["In", "3g", 0.2813, 0, 0.5], ["In", "6j", 0.1822, 0.3826, 0], ["In", "6k", 0.1233, 0.651, 0.5]], "relaxed_in": "r²SCAN", "starting_structure": "a measured one from the Crystallography Open Database"}, "ground_state": {"method": "r²SCAN", "program": "dft", "energy_above_hull_meV_per_atom": 0, "magnetic_order": "antiferromagnetic", "kind_of_order_is_decided_in_this_method": false}, "notes_on_the_results": {"notes": ["The calculation in r²SCAN+U (U = 5.4 eV on Eu) gave no ordering temperature. Its cell's response is too large for what a run is given here, even on a coarser k-mesh, so there are no values.", "The remaining notes are on the crystal's structure and ground state.", "The magnetic order is undecided, since the lowest states are too close to rank with confidence.", "Spin–orbit coupling takes the ground state's density of states at the Fermi level from 0.56 to 0.74 per eV per atom. So large a change may come from a sharp peak, and is then unreliable."]}, "run_times": {"this_calculation": ["r²SCAN+U single point (72 atoms, 12 k-points, spin-polarised, light settings): 56 s on 16 vCPUs (AMD EPYC).", "r²SCAN+U single point with exchange couplings, out of memory, 3 runs (72 atoms, spin-polarised): from 38 s (36 k-points) to 1.9 min (96 k-points) on 32 vCPUs (Intel Xeon), summing to 3.8 min.", "Together these used 2.3 vCPU-hours."]}}